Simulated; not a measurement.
{"material": "amorphous Si₅₅B₄₅ oxynitride with 50% N", "nominal_atomic_percent": {"B": 18.6, "N": 29.34, "O": 29.34, "Si": 22.73}, "how_its_cells_were_made": "The learned potential PET-MAD-S 1.6 cooled 6 melts of about 100 atoms (starting temperature 3900 to 4300 K) at 110 to 120 K/ps, with its pressure corrected to DFT's, to 45% of their starting temperature, and then to 300 K in a few ps. VASP, in r²SCAN+rVV10 without spin, then relaxed each glass's atoms and volume at 0 K. Springs kept the hot anions from pairing. So fast a quench leaves more disorder than a real glass has, and the composition may really crystallise or unmix.", "caution": "Some of these results are doubtful; see the notes after them.", "cell": "Number 2 of 6. One cell's values scatter about the glass's.", "atoms_in_the_cell": {"B": 18, "N": 30, "O": 30, "Si": 24}, "structure": {"method": "A learned potential's quench, last relaxed in r²SCAN+rVV10 by our DFT code.", "cubic_cell_side_angstrom": 11.001, "positions_angstrom": {"B": [[10.86, 1.75, 4.79], [0.94, 7.79, 7.43], [9.56, 2.23, 9.84], [2.67, 8.04, 5.72], [10.17, 10.57, 10.42], [4.11, 7.24, 9.54], [5.44, 6.91, 2.9], [0.69, 0.51, 10.14], [5.73, 5.19, 1.36], [7.76, 6.95, 1.08], [5.82, 7.39, 0.34], [8.37, 5.21, 5.15], [0.4, 10.05, 8.34], [1.4, 3.73, 4.41], [3.61, 6.15, 0.18], [8.59, 9.18, 4.94], [7.59, 7.16, 9.46], [7.66, 2.55, 8.29]], "N": [[2.75, 3.5, 10.32], [7.11, 7.74, 8.21], [6.48, 4.09, 1.99], [10.35, 1.05, 10.28], [9.3, 9.81, 0.27], [7.21, 3.9, 8.33], [8.81, 8.24, 5.8], [4.9, 5.78, 3.62], [8.48, 10.17, 4.01], [4.5, 7.46, 10.92], [7.85, 5.77, 6.39], [0.0, 5.35, 10.38], [0.46, 2.8, 3.89], [6.17, 6.62, 1.64], [5.97, 8.14, 6.04], [4.5, 5.01, 0.75], [8.53, 5.62, 1.0], [0.42, 10.09, 9.78], [9.21, 3.25, 2.26], [7.68, 5.1, 3.9], [9.01, 2.05, 8.51], [1.75, 7.17, 6.37], [6.48, 1.72, 8.18], [10.04, 4.59, 7.74], [3.43, 6.01, 9.64], [7.15, 7.52, 10.78], [8.53, 6.04, 9.32], [3.5, 8.82, 5.16], [1.69, 4.8, 8.03], [10.25, 2.13, 6.06]], "O": [[5.69, 10.16, 7.79], [7.19, 10.58, 9.82], [2.32, 6.25, 0.86], [9.28, 3.42, 10.47], [10.84, 0.06, 7.59], [0.3, 4.99, 2.06], [10.92, 0.4, 4.49], [5.16, 3.59, 4.6], [6.9, 10.21, 1.69], [0.79, 2.59, 1.19], [3.52, 2.28, 1.25], [5.45, 2.91, 10.34], [1.01, 4.36, 5.66], [9.75, 0.78, 2.28], [1.9, 0.96, 10.51], [9.59, 4.6, 5.11], [7.93, 1.27, 0.57], [10.63, 9.35, 2.65], [7.31, 1.34, 3.12], [5.79, 10.37, 4.28], [5.42, 8.17, 3.32], [1.03, 9.12, 7.55], [8.49, 7.87, 1.9], [4.31, 3.79, 8.16], [8.23, 0.0, 7.24], [4.33, 7.97, 8.39], [10.96, 7.47, 0.96], [0.18, 7.03, 8.25], [2.57, 4.11, 3.86], [3.5, 5.23, 5.97]], "Si": [[8.14, 4.58, 2.27], [10.03, 10.65, 3.37], [3.95, 4.72, 4.51], [10.4, 3.84, 6.27], [9.86, 8.57, 1.4], [3.06, 4.51, 9.02], [7.52, 7.46, 6.51], [2.04, 5.48, 6.54], [10.94, 3.4, 2.3], [0.74, 6.04, 0.81], [9.57, 0.98, 7.32], [8.34, 5.11, 7.91], [6.99, 10.73, 3.26], [5.66, 8.54, 7.7], [8.47, 1.74, 2.02], [5.68, 3.14, 8.74], [5.13, 8.9, 4.75], [9.28, 5.08, 10.58], [2.13, 2.32, 0.35], [0.22, 5.46, 8.7], [6.11, 4.5, 3.63], [7.75, 10.64, 0.33], [6.9, 0.09, 8.28], [4.22, 3.42, 0.27]]}}, "density": {"method": "The volume that VASP's r²SCAN+rVV10 gave after the learned potential's quench.", "known_error": "It was 4% from the measured density (root mean square) in 45 oxide glasses and dense films.", "caution": "Some of these results are doubtful; see the notes after them.", "g_per_cm3": 2.21, "notes_on_the_results": {"caution": ["In this cell, 7.3% of the volume lies over 2.2 Å from any atom, where another cell of this glass has 1%. Such holes can put the density, the conductivity and the dielectric constants far under a dense film's."]}}, "thermal_conductivity": {"method": "Calculated by the harmonic theory of Allen and Feldman, in r²SCAN+rVV10 without spin, by our plane-wave PAW DFT code. That relaxed the cell's atoms again at its volume, to 0.003 eV/Å, and found its force constants by perturbation theory, at 500 eV and Γ. They were interpolated to 4×4×4 wavevectors, with the long-ranged forces of the Born charges. A mode's diffusivity sums its couplings to the others by the heat flux, and we gave that sum's delta function a Gaussian's standard deviation of 1.9 meV, which is four spacings of the lower half of the modes. The modes have Bose–Einstein statistics, and the structure is frozen at every temperature. Anharmonicity, the long free paths of sound waves, any electrons' heat and a film's interfaces are left out.", "known_error": "It usually reads low, and it failed its check on films. For about 55 bulk oxide glasses at room temperature, it gave a median 0.8 of the measured value, and 0.65 to 1.1 for eight in ten. About a quarter of those were measured as diffusivities, which we multiplied by our own heat capacities. For 19 oxide and nitride films the median was 0.8 too, but that range was 0.5 to 1.6, and it predicted the changes between one laboratory's films no better than assuming none. In–Zn and In–Ga–Zn oxides read 0.45 to 0.75, and no oxide of Hf or Zr could be checked. Other temperatures are nearly unchecked, and the cold values can be much lower still, as Si₃N₄'s was at 100 K.", "at_300_k_w_per_m_k": 0.851, "along_x_y_and_z_at_300_k_w_per_m_k": [0.912, 0.819, 0.822], "by_temperature_w_per_m_k": {"100 K": 0.343, "150 K": 0.522, "200 K": 0.66, "250 K": 0.767, "300 K": 0.851, "400 K": 0.971, "500 K": 1.05, "600 K": 1.1}}, "dielectric_response": {"method": "Perturbation theory in r²SCAN+rVV10 by our DFT code, on a shifted 2×2×2 mesh, with the ions' part from the harmonic modes at Γ. One soft mode can dominate that part in a cell.", "known_error": "These weren't themselves checked against measurements. In 356 oxide cells both constants were a median 2% above those of a method in VASP, whose static constant erred by about 25% against measured oxides. That one was 1.6 to 1.8 times too high for five of nine films with much La or Zr, and only 0.4 to 0.6 of the four highest measured constants, those of Nb₂O₅, SrTa₂O₆, LaLuO₃ and a bismuth borate.", "electronic_dielectric_constant": 2.69, "static_dielectric_constant": 4.6, "mean_born_charges_e": {"B": 1.99, "N": -2.0, "O": -1.73, "Si": 3.17}}, "notes_on_the_results": {"caution": ["In this cell, as last relaxed in r²SCAN+rVV10 by our DFT code, boron has only two neighbours within 2 Å at 2 of 18 sites. The learned potential's fast quench often leaves such atoms, which a real glass needn't have. In r²SCAN+rVV10, cells with them typically have a harmonic mode at 1,800 to 2,100 cm⁻¹, which cells without them lack."]}, "run_times": ["r²SCAN+rVV10 relaxation, perturbation theory with a field and Allen–Feldman sums in our DFT code (102 atoms): 426 s on 16 vCPUs (AMD EPYC)."]}